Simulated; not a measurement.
{"series": "Core levels after adsorption of oxidants on bare Cu(111)", "what_changes": "the oxidant", "about": "These values are gathered from the members' own records, and the series may have further members that aren't given here. A pair of members is compared in the methods that have both. The methods disagree on it if two put it in opposite orders, each by more than any stated margin, and it's otherwise too close to tell if one is within that margin. Signs are counted likewise. A percentage is null where the mean size is within the margin. Agreement between methods doesn't show that they're right.", "quantities": [{"quantity": "O 1s binding energy from the Fermi level, in eV", "methods_and_checks": ["Plane-wave PAW DFT in VASP 6.6.1, as the difference of total energies with and without a core hole, corrected on a surface for the hole's periodic images. Each functional takes the same structure, which r²SCAN+rVV10 in our DFT code relaxed, mostly from a learned potential's proposal. Each element's binding energies are tied to one measured line, so the functionals' agreement on their size shows little, and it's their changes between members that test them. The runs have a frozen core, and on our test molecules r²SCAN's 2p shifts of Al, Si, P and S were on average 6 to 7% larger than all-electron PySCF's, by up to 0.6 eV, and some metals' were off by as large a share or more. A small shift whose initial- and final-state parts nearly cancel can be off by a larger one. A member with unlike atoms of an element gives the sort that its note names. Unless the quantity names an element, that atom can be of another element from one member to the next, as the one that binds comes first. Outside metals each face has its own zero, its vacuum level, so a change of binding energy between faces includes that of their potentials, and spectra wouldn't show it as it stands. Members can differ in their site and coverage, and their own records have the known errors."], "members": [{"member": "H2O", "note": "1s of O in H2O, bonded to 2 H, and to Cu of the surface", "r²SCAN": 533.23, "RPBE": 533.15, "PBEsol": 533.1}, {"member": "H2O2", "note": "1s of O in H2O2, bonded to H and O, and to Cu of the surface", "r²SCAN": 533.07, "RPBE": 532.96, "PBEsol": 533.01}, {"member": "O2", "note": "1s of O in O2, bonded to O, and to 2 Cu of the surface", "r²SCAN": 530.21, "RPBE": 530.28, "PBEsol": 530.47}, {"member": "O3", "note": "1s of O in O3, bonded to O, and to 2 Cu of the surface", "r²SCAN": 530.72, "RPBE": 530.76, "PBEsol": 530.96}, {"member": "NO2", "note": "1s of O in NO2, bonded to N, and to Cu of the surface", "r²SCAN": 531.57, "RPBE": 531.55, "PBEsol": 531.69}], "agreement": {"margin": 0.1, "all methods": {"on_each_member's_sign": {"agree": 5, "disagree": 0}, "on_each_pair's_order": {"agree": 9, "disagree": 0, "too_close_to_tell": 1}}, "RPBE against r²SCAN": {"on_each_member's_sign": {"agree": 5, "disagree": 0}, "on_each_pair's_order": {"agree": 10, "disagree": 0}, "mean_difference": -0.02, "mean_absolute_difference_as_percent_of_the_mean_size": 0.0, "mean_absolute_difference_in_changes_between_members_as_percent_of_their_mean_size": 5.7}, "PBEsol against r²SCAN": {"on_each_member's_sign": {"agree": 5, "disagree": 0}, "on_each_pair's_order": {"agree": 9, "disagree": 0, "too_close_to_tell": 1}, "mean_difference": 0.086, "mean_absolute_difference_as_percent_of_the_mean_size": 0.0, "mean_absolute_difference_in_changes_between_members_as_percent_of_their_mean_size": 12.9}}}, {"quantity": "shift of the named atom's line from the free molecule's, in eV", "methods_and_checks": ["Plane-wave PAW DFT in VASP 6.6.1, as the difference of total energies with and without a core hole, corrected on a surface for the hole's periodic images. Each functional takes the same structure, which r²SCAN+rVV10 in our DFT code relaxed, mostly from a learned potential's proposal. Each element's binding energies are tied to one measured line, so the functionals' agreement on their size shows little, and it's their changes between members that test them. The runs have a frozen core, and on our test molecules r²SCAN's 2p shifts of Al, Si, P and S were on average 6 to 7% larger than all-electron PySCF's, by up to 0.6 eV, and some metals' were off by as large a share or more. A small shift whose initial- and final-state parts nearly cancel can be off by a larger one. A member with unlike atoms of an element gives the sort that its note names. Unless the quantity names an element, that atom can be of another element from one member to the next, as the one that binds comes first. Outside metals each face has its own zero, its vacuum level, so a change of binding energy between faces includes that of their potentials, and spectra wouldn't show it as it stands. Members can differ in their site and coverage, and their own records have the known errors."], "members": [{"member": "H2O", "note": "1s of O in H2O, bonded to 2 H, and to Cu of the surface; counted from free H2O's O bonded to 2 H", "r²SCAN": -1.82, "RPBE": -2.14, "PBEsol": -1.88}, {"member": "H2O2", "note": "1s of O in H2O2, bonded to H and O, and to Cu of the surface; counted from free H2O2's O bonded to H and O", "r²SCAN": -2.95, "RPBE": -3.28, "PBEsol": -3.04}, {"member": "O3", "note": "1s of O in O3, bonded to O, and to 2 Cu of the surface; counted from free O3's O bonded to O", "r²SCAN": -6.18, "RPBE": -6.2, "PBEsol": -5.89}], "agreement": {"margin": 0.1, "all methods": {"on_each_member's_sign": {"agree": 3, "disagree": 0}, "on_each_pair's_order": {"agree": 3, "disagree": 0}}, "RPBE against r²SCAN": {"on_each_member's_sign": {"agree": 3, "disagree": 0}, "on_each_pair's_order": {"agree": 3, "disagree": 0}, "mean_difference": -0.223, "mean_absolute_difference_as_percent_of_the_mean_size": 6.1, "mean_absolute_difference_in_changes_between_members_as_percent_of_their_mean_size": 7.1}, "PBEsol against r²SCAN": {"on_each_member's_sign": {"agree": 3, "disagree": 0}, "on_each_pair's_order": {"agree": 3, "disagree": 0}, "mean_difference": 0.0467, "mean_absolute_difference_as_percent_of_the_mean_size": 4.0, "mean_absolute_difference_in_changes_between_members_as_percent_of_their_mean_size": 8.7}}}, {"quantity": "shift from the substrate's own line, of a surface atom that the species has changed, in eV", "methods_and_checks": ["Plane-wave PAW DFT in VASP 6.6.1, as the difference of total energies with and without a core hole, corrected on a surface for the hole's periodic images. Each functional takes the same structure, which r²SCAN+rVV10 in our DFT code relaxed, mostly from a learned potential's proposal. Each element's binding energies are tied to one measured line, so the functionals' agreement on their size shows little, and it's their changes between members that test them. The runs have a frozen core, and on our test molecules r²SCAN's 2p shifts of Al, Si, P and S were on average 6 to 7% larger than all-electron PySCF's, by up to 0.6 eV, and some metals' were off by as large a share or more. A small shift whose initial- and final-state parts nearly cancel can be off by a larger one. A member with unlike atoms of an element gives the sort that its note names. Unless the quantity names an element, that atom can be of another element from one member to the next, as the one that binds comes first. Outside metals each face has its own zero, its vacuum level, so a change of binding energy between faces includes that of their potentials, and spectra wouldn't show it as it stands. Members can differ in their site and coverage, and their own records have the known errors."], "members": [{"member": "H2O", "note": "2p3/2 of surface Cu bonded to 9 Cu, and to O of the species", "r²SCAN": -0.38, "RPBE": -0.38, "PBEsol": -0.38}, {"member": "H2O2", "note": "2p3/2 of surface Cu bonded to 9 Cu, and to O of the species", "r²SCAN": -0.35, "RPBE": -0.35, "PBEsol": -0.35}, {"member": "O2", "note": "2p3/2 of surface Cu bonded to 9 Cu, and to O of the species", "r²SCAN": -0.46, "RPBE": -0.45, "PBEsol": -0.45}, {"member": "O3", "note": "2p3/2 of surface Cu bonded to 9 Cu, and to O of the species", "r²SCAN": -0.42, "RPBE": -0.41, "PBEsol": -0.41}, {"member": "NO2", "note": "2p3/2 of surface Cu bonded to 9 Cu, and to O of the species", "r²SCAN": -0.28, "RPBE": -0.28, "PBEsol": -0.26}], "agreement": {"margin": 0.1, "all methods": {"on_each_member's_sign": {"agree": 5, "disagree": 0}, "on_each_pair's_order": {"agree": 2, "disagree": 0, "too_close_to_tell": 8}}, "RPBE against r²SCAN": {"on_each_member's_sign": {"agree": 5, "disagree": 0}, "on_each_pair's_order": {"agree": 2, "disagree": 0, "too_close_to_tell": 8}, "mean_difference": 0.004, "mean_absolute_difference_as_percent_of_the_mean_size": 1.1, "mean_absolute_difference_in_changes_between_members_as_percent_of_their_mean_size": null}, "PBEsol against r²SCAN": {"on_each_member's_sign": {"agree": 5, "disagree": 0}, "on_each_pair's_order": {"agree": 2, "disagree": 0, "too_close_to_tell": 8}, "mean_difference": 0.008, "mean_absolute_difference_as_percent_of_the_mean_size": 2.1, "mean_absolute_difference_in_changes_between_members_as_percent_of_their_mean_size": null}}}]}